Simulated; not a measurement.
{"property": "formation energy and charge levels of a defect in a 2D semiconductor or insulator", "host": "monolayer MoSSe (Janus 2H)", "formula": "MoSSe", "defect": "an adatom of Hf on the S face", "symbol": "Hf_ad", "series": ["Adatoms on the S face, in monolayer MoSSe, with what is put in changing", "Monolayers with Hf as an adatom, with the host changing"], "method": "Plane-wave PAW DFT in our DFT code, on a free-standing monolayer that repeats only in its plane, with no symmetry and no vibrations. r²SCAN+rVV10 made 137 rough relaxations in a cell of 48 sites at one k-point, from different sites, remade bonds, random moves and net spins, and from the lowest neutral shapes among 120 relaxations in a learned potential. The search had no starts from the learned potential PET-MAD. In 3,051 other cases its starts gave a neutral form over 0.1 eV (4% of a typical gap) below the other first starts' in 1.0%, and such a form of another defect in 2.4%. That test covered only neutral states. r²SCAN+rVV10 relaxed the lowest few at each charge in the main cell of 108 sites at Γ, and HSE06, which has no dispersion here, relaxed the lowest few of those, and each charge's shape at the next. r²SCAN+rVV10 also tried HSE06's lowest. rev-vdW-DF2 relaxed only r²SCAN+rVV10's lowest, or failing that HSE06's. Each of these three functionals has its own lattice, which is held. Forces were brought under 0.025 eV/Å. The charges from −2 to +2 were tried. The screened hybrid is a single point on HSE06's structure. It is r²SCAN with a share of exact exchange that follows the sheet's calculated screening, from 6% at short range to 100% at long range. Spin–orbit coupling is only in the values that name it, which are single points with any moment along the normal. Each listed charge's lowest state in the main cell was tested by our DFT code's search for lower electronic states. A charged cell is corrected to a lone defect by our own form of the dielectric-slab correction (after Komsa and others, Phys. Rev. X 4, 031044), with r²SCAN+rVV10's static polarisabilities and the far atoms' potentials. The large cell has 243 sites.", "lab_check_and_known_error": "This kind missed its lab check for levels, sites and ionisation energies, and passed it for the type of doping. The levels were measured by tunnelling in Mo and W dichalcogenides on substrates, while these sheets are free, and are themselves uncertain by 0.1 to 0.35 eV. With spin–orbit shifts added, HSE06's one-electron levels missed 21 measured depths by 0.30 eV on average (14% of the gap, against a mark of 10%), mostly by being shallower, and ordered 87% of clearly different pairs rightly. Its charge transition levels missed 12 by 0.29 eV (15%), the screened hybrid's by 0.27 (14%), and both ordered only 55% rightly. HSE06 had the measured type of doping in 24 of 26 cases, and the site, shape or spin in 10 of 14, some of them measured on thicker crystals, and two hosts' ionisation energies missed by 3% on average. Before doubtful measurements were set aside those were 25 of 29, 10 of 15 and, for three hosts, 6%. No formation energy was checked against a measurement. In r²SCAN+rVV10, and mostly in Mo and W dichalcogenides, a cell about twice as large moved formation energies and levels by 0.02 eV on average (under 1% of the mean energy or gap), though a shallow carrier's can move by 0.2. In that functional VASP repeated 49 formation energies to 0.02 eV on average (0.7% of their mean size), and 99 levels to under 0.01 eV (0.3% of the gap). In 59 cases from across this kind, a search with three times the starts found an HSE06 state that was over 0.1 eV lower (4% of a typical gap) at 10 of 195 charges, by up to 0.85 eV, though at none in a Mo or W dichalcogenide.", "definitions": "A defect counts as named while its guests stay near their sites and no other atom leaves its own by most of a bond. Other defects of the same atoms, such as swaps, weren't searched in full. Charge transition levels are thermodynamic, between the lowest shapes and spins found at each charge, and include the weakly screened energy of charging a sheet in vacuum. Of the band gaps, only the screened hybrid's and G₀W₀'s have that energy too, so a level just beyond another method's edge (a negative depth) can be inside a free sheet's gap. The screened hybrid's depths can be a few tenths of an eV too large, as its gap is mostly wider than G₀W₀'s and lacks spin–orbit coupling. A substrate or a dielectric would narrow the gap, and make donors and acceptors shallower. A carrier spreads over the cell if its mean weight on the outer half of the atoms is over 60% of that on all. A charge that is only such a carrier isn't counted, and a method that doesn't hold a charge has no value for its levels. A defect that is positive at mid-gap acts as a donor, and one that is negative as an acceptor, while a neutral one may still be a deep trap. There two charges are given where a level lies within 0.1 eV, and a neutral defect's spread carrier counts as given up. The screening length is 2π times the in-plane polarisability. One-electron levels are Kohn–Sham eigenvalues above that method's valence band, aligned by the far atoms with no charge correction. They're among the ten bands on either side of the last filled one, less those that spread over the cell. Without spin or spin–orbit coupling each holds two electrons. HSE06's solid reservoirs have r²SCAN+rVV10's cells, which are scaled to its own minimum unless they hold layers, chains or molecules. In a limit that is rich in one of the host's elements, the monolayer sets the other's, and no further compound is considered. A method in which the monolayer is unstable against its elements has no such limits. Heights count from the bent sheet, and nearest atoms are in Å from the defect's middle, with z along the normal. Moments are Hirshfeld's. A small v is a vacancy.", "notes": ["Hf_ad(+2) is counted, in r²SCAN+rVV10 and the runs that start from it, with a net spin of 2 μB and another shape. There: One Hf lies 1.17 Å beyond the sheet's outer plane of atoms, in a hollow, with 3 S at 2.31 Å and 3 Mo at 3.24 Å.", "Hf_ad(+2) has another spin within 0.05 eV in HSE06, so its spin is undecided.", "In r²SCAN+rVV10 the level to the charge -1 lies well inside the conduction band, and isn't listed.", "In r²SCAN+rVV10 the level to the charge -2 lies well inside the conduction band, and isn't listed."], "host_values": {"vacuum": "Energies count from the mean of the two faces' vacuum levels. In HSE06 that of the S face, at positive z, lies 0.78 eV above the Se face's.", "lattice_constants_Å": {"HSE06": [3.215], "r²SCAN+rVV10": [3.237], "rev-vdW-DF2": [3.236]}, "bonds_in_HSE06_Å": {"Mo–S": [2.4], "Mo–Se": [2.5]}, "band_gap_eV": {"HSE06": 2.1, "screened hybrid": 2.59, "r²SCAN+rVV10": 1.67, "rev-vdW-DF2": 1.61, "r²SCAN+rVV10 with spin–orbit coupling": 1.6, "G₀W₀ from r²SCAN, on HSE06's structure": 2.33}, "valence_band_from_the_vacuum_eV": {"HSE06": -6.07, "screened hybrid": -6.33, "r²SCAN+rVV10": -5.88, "rev-vdW-DF2": -5.86, "r²SCAN+rVV10 with spin–orbit coupling": -5.82}, "static_screening_length_in_r²SCAN+rVV10_Å": 46.3, "formation_energy_eV_per_formula_unit": {"HSE06": -2.58, "r²SCAN+rVV10": -2.38, "rev-vdW-DF2": -2.23}}, "formation_energy_when_neutral_eV": {"caution": "Some of these results are doubtful; see the notes after them.", "from hcp Hf": {"HSE06": 1.91, "r²SCAN+rVV10": 1.95, "rev-vdW-DF2": 1.94, "r²SCAN+rVV10 in the large cell": 1.96}, "notes_on_the_results": {"caution": ["In HSE06 the neutral adatom has moved one of the sheet's atoms 1.9 Å off its site, so this isn't a plain adatom's value."]}}, "energy_released_as_the_free_neutral_atom_joins_the_sheet_eV": {"HSE06": 4.2, "r²SCAN+rVV10": 4.73, "rev-vdW-DF2": 4.54, "r²SCAN+rVV10 in the large cell": 4.73}, "charge_with_the_Fermi_level_at_mid_gap": {"HSE06": "0", "screened hybrid": "0", "r²SCAN+rVV10": "0", "rev-vdW-DF2": "0"}, "charges_stable_within_the_gap": {"HSE06": [1, 0], "screened hybrid": [1, 0]}, "charge_transition_levels": [{"transition": "(+2/+1)", "caution": "Some of these results are doubtful; see the notes after them.", "from_the_vacuum_eV": {"HSE06": -6.48, "screened hybrid": -6.56, "r²SCAN+rVV10": -6.41, "rev-vdW-DF2": -6.5, "r²SCAN+rVV10 with spin–orbit coupling": -6.41, "r²SCAN+rVV10 in the large cell": -6.38}, "above_the_valence_band_eV": {"HSE06": -0.41, "screened hybrid": -0.22, "r²SCAN+rVV10": -0.53, "rev-vdW-DF2": -0.64, "r²SCAN+rVV10 with spin–orbit coupling": -0.59, "r²SCAN+rVV10 in the large cell": -0.5}, "below_the_conduction_band_eV": {"HSE06": 2.51, "screened hybrid": 2.82, "r²SCAN+rVV10": 2.19, "rev-vdW-DF2": 2.25, "r²SCAN+rVV10 with spin–orbit coupling": 2.19, "r²SCAN+rVV10 in the large cell": 2.16}, "notes_on_the_results": {"caution": ["At the charge +2, r²SCAN+rVV10 has another shape or spin than HSE06, and rev-vdW-DF2 starts from that."]}}, {"transition": "(+1/0)", "caution": "Some of these results are doubtful; see the notes after them.", "from_the_vacuum_eV": {"HSE06": -5.72, "screened hybrid": -5.69, "r²SCAN+rVV10": -5.72, "rev-vdW-DF2": -5.78, "r²SCAN+rVV10 with spin–orbit coupling": -5.72, "r²SCAN+rVV10 in the large cell": -5.71}, "above_the_valence_band_eV": {"HSE06": 0.35, "screened hybrid": 0.64, "r²SCAN+rVV10": 0.16, "rev-vdW-DF2": 0.08, "r²SCAN+rVV10 with spin–orbit coupling": 0.09, "r²SCAN+rVV10 in the large cell": 0.17}, "below_the_conduction_band_eV": {"HSE06": 1.75, "screened hybrid": 1.95, "r²SCAN+rVV10": 1.51, "rev-vdW-DF2": 1.54, "r²SCAN+rVV10 with spin–orbit coupling": 1.5, "r²SCAN+rVV10 in the large cell": 1.5}, "notes_on_the_results": {"caution": ["In HSE06 the neutral adatom has moved one of the sheet's atoms 1.9 Å off its site, so this isn't a plain adatom's value."]}}], "agreement_of_the_methods": "HSE06, r²SCAN+rVV10 and rev-vdW-DF2 agree on the sign of the formation energy from the elements, and span 0.04 eV, or 2% of the largest. HSE06, screened hybrid, r²SCAN+rVV10 and rev-vdW-DF2 agree on its charge at mid-gap. From the vacuum, the 4 functionals' (+2/+1) levels span 0.15 eV, or 7% of HSE06's gap. From the vacuum, the 4 functionals' (+1/0) levels span 0.09 eV, or 4% of HSE06's gap.", "states": [{"charge": 2, "method": "HSE06", "net_spin_μB": 0, "structure": "One Hf lies 0.98 Å beyond the sheet's outer plane of atoms, in a hollow, with 3 S at 2.26, 2.37 and 2.41 Å and 3 Mo at 2.89, 3.07 and 3.34 Å. Of the host's atoms, these have drawn apart: Mo–S from 2.40 to 3.31 Å. The sheet bends by 0.2 Å across the cell.", "Bader_charges_e": ["Hf +1.81"], "one_electron_levels_in_the_gap_eV": {"HSE06": ["0.13: filled, 56% on Mo, 17% on S, 13% on Hf, 13% on Se", "1.51: empty, 46% on Mo, 23% on Hf, 22% on S, 9% on Se", "1.83 (×2): empty, 56% on Mo, 16% on Se, 16% on S, 14% on Hf", "1.97: empty, 54% on Mo, 19% on S, 16% on Hf, 11% on Se", "2.06: empty, 59% on Mo, 16% on S, 13% on Se, 12% on Hf"], "r²SCAN+rVV10 with spin–orbit coupling": ["0.55 (×2): filled", "1.14 (×2): empty", "1.26: empty", "1.39: empty", "1.43 (×2): empty", "1.49 (×3): empty", "1.52 (×2): empty", "1.59: empty"]}, "charge_correction_eV": 3.36, "nearest_atoms": ["Hf 0.00 0.00 2.73", "S 1.48 1.63 2.20", "S -0.49 -2.10 1.72", "S -2.05 0.95 1.88", "Mo 1.08 -1.00 0.23", "Mo -0.35 1.98 0.41", "Mo -2.02 -0.96 0.24", "S 2.77 -1.84 1.72"], "next_states_found": [{"higher_by_eV": {"HSE06": 0.0}, "net_spin_μB": 2, "structure": "One Hf lies 1.16 Å beyond the sheet's outer plane of atoms, in a hollow, with 3 S at 2.31 Å and 3 Mo at 3.22 Å."}, {"higher_by_eV": {"HSE06": 0.1}, "net_spin_μB": 2, "structure": "One Hf lies 1.58 Å beyond the sheet's outer plane of atoms, in line with a site of Mo along the normal, with 3 S at 2.44 Å and 1 Mo at 3.11 Å."}]}, {"charge": 1, "method": "HSE06", "net_spin_μB": 1, "structure": "One S lies 1.52 Å outwards and 1.07 Å sideways from a site of S, with 1 Hf at 2.24 Å and 1 Mo at 2.93 Å. From it, that site's other neighbours are 2 Mo at 4.06 Å. One Hf lies 0.74 Å outwards and 1.03 Å sideways from a site of S, with 3 S at 2.24 and 2.54 (×2) Å and 4 Mo at 2.83 (×2), 3.51 and 3.54 Å.", "largest_moments_μB": ["Mo 0.37", "Mo 0.37", "Hf 0.20", "Mo -0.09"], "Bader_charges_e": ["S -0.84", "Hf +1.77"], "one_electron_levels_in_the_gap_eV": {"HSE06": ["2.09: up, empty, 49% on Mo, 25% on S, 18% on Se, 9% on Hf", "1.05: down, empty, 54% on Mo, 21% on Hf, 14% on Se, 12% on S"], "r²SCAN+rVV10 with spin–orbit coupling": ["0.55: empty", "1.57: empty"]}, "charge_correction_eV": 0.82, "nearest_atoms": ["S 0.91 0.53 3.19", "Hf -0.90 -0.52 2.39", "Mo 1.58 0.91 0.36", "Mo -1.67 0.91 0.08", "Mo -0.05 -1.91 0.08", "S -1.65 -2.84 1.67", "S -3.28 -0.01 1.67", "S 1.63 2.90 1.69", "S 3.32 -0.04 1.69", "Se 0.03 0.02 -1.44", "S 1.58 -2.79 1.63", "S -1.63 2.76 1.63", "Mo -3.24 -1.87 0.11"], "next_states_found": [{"higher_by_eV": {"HSE06": 0.95}, "net_spin_μB": 3, "structure": "One Hf lies 1.15 Å beyond the sheet's outer plane of atoms, in a hollow, with 3 S at 2.31 Å and 3 Mo at 3.19 Å. The sheet bends by 0.1 Å across the cell."}]}, {"charge": 0, "method": "HSE06", "net_spin_μB": 0, "structure": "One S lies 1.49 Å outwards and 1.13 Å sideways from a site of S, with 1 Hf at 2.26 Å and 1 Mo at 2.87 Å. From it, that site's other neighbours are 2 Mo at 4.11 Å. One Hf lies 0.60 Å outwards and 0.93 Å sideways from a site of S, with 3 S at 2.26 and 2.57 (×2) Å and 4 Mo at 2.75 (×2), 3.33 and 3.53 Å.", "Bader_charges_e": ["S -0.87", "Hf +1.72"], "one_electron_levels_in_the_gap_eV": {"HSE06": ["0.12: filled, 67% on Mo, 15% on S, 15% on Se", "0.37: filled, 55% on Mo, 19% on Hf, 15% on Se, 11% on S"], "r²SCAN+rVV10 with spin–orbit coupling": ["0.08 (×2): filled", "0.36 (×2): filled"]}, "nearest_atoms": ["S 0.89 0.52 3.17", "Hf -0.89 -0.52 2.25", "Mo 1.50 0.87 0.39", "Mo -0.10 -1.99 0.07", "Mo -1.78 0.91 0.07", "S -3.35 -0.06 1.66", "S -1.72 -2.87 1.66", "S 1.53 2.87 1.70", "S 3.25 -0.11 1.69", "Se -0.04 -0.02 -1.41", "S -1.71 2.73 1.63", "S 1.51 -2.85 1.63", "Mo -3.31 -1.91 0.09"]}], "lowest_neutral_shapes_of_the_search": [{"method": "r²SCAN+rVV10, roughly, in the small cell", "above_the_lowest_eV": 0.0, "net_spin_μB": 0, "structure": "One S lies 1.54 Å outwards and 1.10 Å sideways from a site of S, with 1 Hf at 2.26 Å and 1 Mo at 2.95 Å. From it, that site's other neighbours are 2 Mo at 4.15 Å. One Hf lies 0.57 Å outwards and 0.94 Å sideways from a site of S, with 3 S at 2.26 and 2.56 (×2) Å and 4 Mo at 2.76 (×2), 3.33 and 3.52 Å."}, {"method": "r²SCAN+rVV10, roughly, in the small cell", "above_the_lowest_eV": 1.35, "net_spin_μB": 0, "structure": "One Hf lies 0.51 Å beyond the sheet's outer plane of atoms, in a hollow, with 4 S at 2.37 (×2), 2.48 and 3.19 Å and 5 Mo at 2.50, 3.36 (×2) and 3.82 (×2) Å. Of the host's atoms, these have drawn apart: Mo–S from 2.41 to 3.62 Å and Mo–S from 2.41 to 3.63 Å."}, {"method": "r²SCAN+rVV10, roughly, in the small cell", "above_the_lowest_eV": 1.41, "net_spin_μB": 2, "structure": "One Hf lies 1.00 Å beyond the sheet's outer plane of atoms, in a hollow, with 3 S at 2.30 and 2.42 (×2) Å and 3 Mo at 2.66 and 3.85 (×2) Å. Of the host's atoms, these have drawn apart: Mo–S from 2.41 to 3.59 Å."}, {"method": "r²SCAN+rVV10, roughly, in the small cell", "above_the_lowest_eV": 1.58, "net_spin_μB": 2, "structure": "One Hf lies 1.25 Å beyond the sheet's outer plane of atoms, in a hollow, with 3 S at 2.33 (×2) and 2.34 Å and 3 Mo at 3.29 and 3.32 (×2) Å."}], "run_times": ["r²SCAN+rVV10 single point in our DFT code (48 atoms): 18 s on 4 vCPUs (AMD EPYC).", "r²SCAN+rVV10 rough relaxations of the search, up to eight in turn, in our DFT code, 27 runs (49 atoms): 173 to 9,164 s each on 4 vCPUs (AMD EPYC 9755).", "relaxations with a learned potential, and not DFT (49 atoms): 5 s on one shared H100.", "r²SCAN+rVV10 single point in our DFT code, 5 runs (108 to 109 atoms): 32 to 151 s each on 16 vCPUs (AMD EPYC, AMD EPYC 9755, Intel Xeon 6975P-C).", "r²SCAN+rVV10 relaxation in our DFT code, 14 runs (109 atoms): 117 to 1,192 s each on 16 vCPUs (AMD EPYC 9755, Intel Xeon 6975P-C).", "HSE06 single point in our DFT code (108 atoms): 18 s on one H200.", "HSE06 relaxation in our DFT code, 10 runs (109 atoms): 14 to 27 s each on one H100.", "HSE06 search for a lower electronic state in our DFT code, 4 runs (109 atoms): 42 to 57 s each on one H100.", "r²SCAN+rVV10 search for a lower electronic state in our DFT code, 4 runs (109 atoms): 310 to 631 s each on 16 vCPUs (AMD EPYC 9755, Intel Xeon 6975P-C).", "screened hybrid single point in our DFT code (108 atoms): 24 s on one H200.", "screened hybrid single point with a search for a lower electronic state in our DFT code, 3 runs (109 atoms): 43 to 86 s each on one H100.", "rev-vdW-DF2 single point in our DFT code (108 atoms): 30 s on 16 vCPUs (AMD EPYC).", "rev-vdW-DF2 relaxation with a search for a lower electronic state in our DFT code, 3 runs (109 atoms): 151 to 332 s each on 16 vCPUs (Intel Xeon 6975P-C, Intel Xeon Platinum 8375C).", "r²SCAN+rVV10 spin–orbit single point in our DFT code (108 atoms): 14 s on one H200.", "r²SCAN+rVV10 spin–orbit single point with a search for a lower electronic state in our DFT code, 3 runs (109 atoms): 21 to 43 s each on one H100.", "r²SCAN+rVV10 single point in our DFT code (243 atoms): 13 s on one H200.", "r²SCAN+rVV10 relaxation in our DFT code, 3 runs (244 atoms): 18 to 27 s each on one H100."]}